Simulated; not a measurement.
{"formula": "Ni5Cu2Sb", "space_group": "I4/mmm", "property": "electric field gradients and quadrupole couplings", "method": {"name": "r²SCAN", "program": "our DFT code", "known_error": "In our tests on 74 crystals, 83 quadrupole couplings of various elements lay typically 10% from the measured ones, and within 25% four times in five, though small ones can be far off."}, "notes": ["The gradients are for atoms at rest. Vzz is the tensor's principal value of largest size. A coupling is the size of eQVzz/h, for the isotope's tabulated quadrupole moment Q (Stone, IAEA, INDC(NDS)-0833, 2021). A site's number counts its element's sites in the structure's order.", "Spin–orbit coupling is left out, which can move the gradients at and beside Sb. In our tests it moved some heavy elements' by next to nothing, and Bi's in Bi₂Se₃ by over half."], "caution": "Some of these results are doubtful; see the notes after them.", "values": {"sites": {"Ni1": {"Vzz_1e21_V_per_m2": -4.67, "asymmetry": 0.0, "isotope": "61Ni", "quadrupole_coupling_size_MHz": 18.3, "highest_NQR_line_MHz": 9.14}, "Ni2": {"Vzz_1e21_V_per_m2": -3.47, "asymmetry": 0.17, "isotope": "61Ni", "quadrupole_coupling_size_MHz": 13.6, "highest_NQR_line_MHz": 6.83}, "Cu": {"Vzz_1e21_V_per_m2": 0.78, "asymmetry": 0.0, "Vzz_axis": "along c", "isotope": "63Cu", "quadrupole_coupling_size_MHz": 4.14, "highest_NQR_line_MHz": 2.07}, "Sb": {"Vzz_1e21_V_per_m2": -1.45, "asymmetry": 0.0, "isotope": "121Sb", "quadrupole_coupling_size_MHz": 19.0, "highest_NQR_line_MHz": 5.71}}}, "structure": {"cell": {"a": 3.718, "c": 13.535}, "sites": [["Ni", "2a", 0, 0, 0], ["Ni", "8g", 0, 0.5, 0.1307], ["Cu", "4e", 0, 0, 0.2484], ["Sb", "2b", 0, 0, 0.5]], "relaxed_in": "r²SCAN", "starting_structure": "a calculated one from the Alexandria database"}, "ground_state": {"method": "r²SCAN", "program": "our DFT code", "energy_above_hull_meV_per_atom": 41, "magnetic_order": "none"}, "notes_on_the_results": {"notes": ["By Löwdin's projections, Cu's d orbitals hold 9.75 electrons, and dxy + dx²−y² − (dxz + dyz)/2 − dz² is +0.01, with z along the axis of Vzz. These counts move charge from anions to cations, so they compare only between sites with like neighbours, and to about 0.03 electron. A positive imbalance makes Vzz more positive, but uneven p orbitals, which aren't counted, often outweigh it.", "The gradient at Ni1 and Ni2 is less sure than the known error says. In our repeats of gradients over 0.3 × 10²¹ V/m² that passed our other checks, our DFT code's and VASP's sizes differed by over a quarter at 17 of 48 sites of Ni and 12 of 44 of Ir, against 4% of all others.", "At Ni1, Ni2 and Sb, a coarser mesh of k-points may change the gradient by up to a quarter, or by 0.04 × 10²¹ V/m² where it is small."]}, "run_times": {"this_property": ["Our DFT code, r²SCAN single point with electric field gradients (8 atoms, 4,096 k-points): 21 s on 16 vCPUs (AMD EPYC).", "Our DFT code, r²SCAN single point with electric field gradients (8 atoms, 1,944 k-points): 36 s on 4 vCPUs (AMD EPYC).", "Our DFT code, r²SCAN single point (8 atoms, 1,125 k-points): 29 s on 4 vCPUs (AMD EPYC).", "Together these used 9.9 vCPU-minutes."]}}